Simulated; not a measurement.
{"formula": "YSbF8", "space_group": "P2_1/m", "property": "relaxed structure and formation energy", "method": {"name": "r²SCAN", "program": "dft", "known_error": "On oxides and halides in our tests, it missed measured formation enthalpies by 0.07 eV per atom and volumes by 1% on average. Its competing phases and elements may have used any of our builds. Put on one zero, their energies agreed within 0.13 meV per atom in nine of ten, but about one magnetic run in fifty ended in another state."}, "notes": ["A learned potential took the relaxation's first steps, and DFT finished it. No distortion of lower symmetry was looked for, except any that an order of spins or orbitals brings, so the crystal may be unstable against one.", "The values with spin–orbit coupling rest on a further run, with no atom moved. All the others leave it out.", "The hull is built from a list of measured and predicted phases of these elements, in the same method. Most of those were relaxed by a learned potential and then loosely by DFT, which in a few left the potential's cell as it was.", "In our tests the cohesive energies of 22 transition metals missed by 0.4 eV per atom on average, and a compound carries its elements' errors in proportion.", "A label such as F1 counts that element's sites, in the structure's order.", "The formation energy is relative to hcp Y (ferromagnetic in r²SCAN, unlike the real metal; the moments lower that metal by about 40 meV per Y atom), rhombohedral Sb and F₂ molecules.", "Our list of phases has no other structure of this formula, so none was compared.", "The gap of a halide in r²SCAN is typically 25 to 35% too narrow, by our tests."], "structure": {"cell": {"a": 6.247, "b": 6.484, "c": 6.937, "beta": 105.78}, "sites": [["Y", "2e", 0.0824, 0.25, 0.4239], ["Sb", "2e", 0.698, 0.25, 0.8095], ["F", "2e", 0.459, 0.25, 0.9197], ["F", "2e", 0.4968, 0.25, 0.5494], ["F", "2e", 0.887, 0.25, 0.0783], ["F", "2e", 0.9689, 0.25, 0.733], ["F", "4f", 0.1949, 0.5294, 0.5999], ["F", "4f", 0.2749, 0.0414, 0.2087]], "relaxed_in": "r²SCAN", "before_relaxation": {"source": "a guess, made by putting other elements into another crystal's structure, and relaxing or resizing it with learned potentials", "space_group": "P2_1/m", "cell": {"a": 6.259, "b": 6.488, "c": 7.016, "beta": 105.54}, "sites": [["Y", "2e", 0.0827, 0.25, 0.4221], ["Sb", "2e", 0.6992, 0.25, 0.805], ["F", "2e", 0.46, 0.25, 0.9152], ["F", "2e", 0.4997, 0.25, 0.5471], ["F", "2e", 0.8866, 0.25, 0.0719], ["F", "2e", 0.9699, 0.25, 0.7291], ["F", "4f", 0.1929, 0.5267, 0.6018], ["F", "4f", 0.277, 0.0426, 0.2161]]}}, "values": {"formation_energy_eV_per_atom": -3.237, "energy_above_hull_meV_per_atom": 0, "cohesive_energy_eV_per_atom": 4.61, "band_gap_eV": 4.77, "gap_is_direct": true, "least_direct_gap_eV": 4.77, "density_g_per_cm3": 4.45, "volume_Å3_per_atom": 13.52, "magnetic_order": "none", "formation_energy_with_spin_orbit_eV_per_atom": -3.232, "band_gap_with_spin_orbit_eV": 4.78, "least_direct_gap_with_spin_orbit_eV": 4.78, "dimensions_of_bonding": 3, "is_polar": false, "nearest_neighbours_Å": {"Sb–F": 1.85, "Y–F": 2.19}, "neighbours": {"Y": "9 F at 2.19 to 2.55 Å", "Sb": "6 F at 1.85 to 1.92 Å [SbF₆ octahedron, angles 83 to 98°]", "F1": "1 Sb at 1.85 Å", "F2, F3, F4 and F6": "1 Sb at 1.90 to 1.92 Å and 1 Y at 2.38 to 2.55 Å", "F5": "2 Y at 2.19 and 2.22 Å (111° apart)"}, "shortest_distances_of_other_pairs_Å": {"Y–Y": 3.64}, "lowest_mixture_of_other_formulas": [{"formula": "SbF5", "space_group": "I4/m", "share_of_atoms": 0.6, "formation_energy_eV_per_atom": -2.399, "structure_is_by_analogy": true}, {"formula": "YF3", "space_group": "Pnma", "share_of_atoms": 0.4, "formation_energy_eV_per_atom": -4.486, "structure_is_from": "the Materials Project"}], "energy_above_that_mixture_meV_per_atom": -3}, "notes_on_the_results": {"notes": ["Through its 9 F, Y shares edges with 2 Y, and corners with 5 Sb. Through its 6 F, Sb shares corners with 5 Y.", "The relaxed crystal is itself among the listed phases, one built by analogy with a form of SbAsF₈.", "No moments survive from a start with parallel spins.", "The band gap is direct, at Γ."]}, "run_times": {"relaxation_and_ground_state": ["The learned potential PET-MAD, first guess at the structure, which DFT may not use (20 atoms): 15 s on 4 vCPUs (AMD EPYC).", "r²SCAN single point, 2 runs (20 atoms): 8 s (24 k-points) and 27 s (36 k-points, spin-polarised) on 4 vCPUs (AMD EPYC).", "r²SCAN single point (20 atoms, 150 k-points): 9 s on 16 vCPUs (AMD EPYC).", "r²SCAN relaxation (20 atoms, 36 k-points, 5 steps): 9 s on 16 vCPUs (AMD EPYC).", "r²SCAN single point with band energies (20 atoms, 36 k-points, bands at 85 k-points): 10 s on 16 vCPUs (AMD EPYC).", "r²SCAN single point with band energies (20 atoms, 36 k-points, bands at 11 k-points): 15 s on 4 vCPUs (AMD EPYC).", "r²SCAN+SOC single point with band energies (20 atoms, 24 k-points, bands at 12 k-points): 12 s on 16 vCPUs (AMD EPYC).", "Together these used 15 vCPU-minutes."]}}